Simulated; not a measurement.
{"formula": "YbAl3", "space_group": "Pm-3m", "property": "relaxed structure and formation energy", "method": {"name": "r²SCAN", "program": "our DFT code", "known_error": "On alloys and other crystals with few anions or none in our tests, it missed measured formation enthalpies by 0.05 eV per atom and volumes by 1.5% on average."}, "notes": ["A learned potential took the relaxation's first steps, and DFT finished it. No distortion of lower symmetry was looked for, except any that an order of spins or orbitals brings, so the crystal may be unstable against one.", "The hull is built from a list of measured and predicted phases of these elements, in the same method. Most of those were relaxed by a learned potential and then loosely by DFT, which in a few left the potential's cell as it was.", "The states at the Fermi level are averaged over about 0.1 eV.", "The formation energy is relative to fcc Yb and fcc Al.", "r²SCAN binds trivalent Yb too weakly, by about 0.6 eV for each Yb atom beyond its usual error, and divalent YbCl₂ by 0.4, in our tests against measurement. It also puts Yb's filled 4f levels too high, which narrows the gap of a compound of divalent Yb or closes it."], "caution": "Some of these results are doubtful; see the notes after them.", "structure": {"cell": {"a": 4.198}, "sites": [["Yb", "1a", 0, 0, 0], ["Al", "3c", 0, 0.5, 0.5]], "relaxed_in": "r²SCAN", "before_relaxation": {"source": "a calculated one from the Materials Project", "space_group": "Pm-3m", "cell": {"a": 4.292}, "sites": [["Yb", "1a", 0, 0, 0], ["Al", "3c", 0, 0.5, 0.5]]}}, "values": {"formation_energy_eV_per_atom": -0.387, "energy_above_hull_meV_per_atom": 0, "cohesive_energy_eV_per_atom": 3.59, "band_gap_eV": 0.0, "states_at_fermi_level_per_eV_per_atom": 0.46, "unenhanced_sommerfeld_coefficient_mJ_per_K2_per_mol_of_atoms": 1.08, "density_g_per_cm3": 5.7, "volume_Å3_per_atom": 18.49, "magnetic_order": "none", "formation_energy_with_spin_orbit_eV_per_atom": -0.405, "band_gap_with_spin_orbit_eV": 0.0, "states_at_fermi_level_with_spin_orbit_per_eV_per_atom": 0.72, "dimensions_of_bonding": 3, "is_polar": false, "nearest_neighbours_Å": {"Yb–Al": 2.97}, "neighbours": {"Yb": "12 Al at 2.97 Å [cuboctahedron]", "Al": "4 Yb at 2.97 Å and 8 Al at 2.97 Å [cuboctahedron]"}, "lowest_mixture_of_other_formulas": [{"formula": "YbAl4", "space_group": "Imma", "share_of_atoms": 0.625, "formation_energy_eV_per_atom": -0.311, "structure_is_by_analogy": true}, {"formula": "YbAl2", "space_group": "Fd-3m", "share_of_atoms": 0.375, "formation_energy_eV_per_atom": -0.492, "structure_is_from": "the Materials Project"}], "energy_above_that_mixture_meV_per_atom": -8}, "measured": ["The measured enthalpy of formation is −0.337 ± 0.021 eV per atom, by direct calorimetry, taken here to be of the form with space group Pm-3m (Borzone et al., Journal of Alloys and Compounds, 1997).", "Measurements find no magnetic order, on a single crystal (quoted by Vidhyadhiraja and Logan, arXiv:cond-mat/0505130, 2005).", "The measured valence of the f ion is 2.75, by x-ray absorption and emission (Kumar et al., Physical Review B, 2008).", "The measured Sommerfeld coefficient is about 50 mJ/K² per mole of formula units, at a low temperature, from the heat capacity, on a single crystal (Bud'ko et al., arXiv:0709.3829, 2007).", "Another published value of the Sommerfeld coefficient is about 40 mJ/K² per mole of formula units, from the specific heat (quoted by Okamura et al., arXiv:cond-mat/0208006, 2002).", "The measured elastic constant C₄₄ is 81 GPa, at 300 K, by inelastic x-ray scattering, on a single crystal (Christianson et al., arXiv:2007.01373, 2020).", "A measured enthalpy of formation is usually for about 298 K, and from the elements in their standard states. It includes zero-point motion and the heat that the compound and its elements take up from 0 K, which a calculated formation energy leaves out.", "Measured: Sommerfeld coefficient 12.5 mJ/(K² mol of atoms) (roughly, at a low temperature, from the heat capacity, on a single crystal).", "Measured: Sommerfeld coefficient 10 mJ/(K² mol of atoms) (roughly, from the specific heat).", "Measured: density 5.683 g/cm³ (X-ray density).", "Measured: formation enthalpy -130 kJ/mol (give or take 0.021, by direct calorimetry).", "Measured: formation enthalpy -130 kJ/mol, or -0.3368 eV/atom (powder, direct calorimetry).", "Measured: formation enthalpy -130 kJ/mol, or -0.337 eV per atom (give or take 0.021, by direct calorimetry)."], "notes_on_the_results": {"notes": ["The values with spin–orbit coupling rest on a further run, with no atom moved. All the others leave it out. In our tests on six compounds, our DFT code and VASP differed by 0.01 eV per atom on average in the coupling's effect on the formation energy. The coupling's change in the states at the Fermi level is so large that it may come from a sharp peak in the density of states, and is then unreliable.", "Learned potentials relaxed some other structures of this formula and put them higher, and DFT didn't calculate them, so one may still be lower. The nearest are in space groups R-3m and P6_3/mmc, and are estimated to lie about 15 and 30 meV per atom higher.", "The relaxed crystal is itself among the listed phases, one from the Materials Project, and the Materials Project or the COD lists a sample in its space group.", "No lower state came from starting with parallel or opposed spins."]}, "run_times": {"relaxation_and_ground_state": ["Our DFT code, r²SCAN single point, 8 runs: from 2 s (4 atoms, 432 k-points, light settings) to 17 s (8 atoms, 216 k-points, spin-polarised, light settings) on 4 vCPUs (AMD EPYC), summing to 69 s.", "Our DFT code, r²SCAN relaxation, 2 runs (4 atoms): 9 s (500 k-points, 5 steps) and 11 s (2,916 k-points, 2 steps) on 4 vCPUs (AMD EPYC).", "Our DFT code, r²SCAN single point with band energies (4 atoms, 686 k-points, bands at 118 k-points): 5 s on 4 vCPUs (AMD EPYC).", "Our DFT code, r²SCAN single point with density of states (4 atoms, 2,048 k-points): 7 s on 4 vCPUs (AMD EPYC).", "Our DFT code, r²SCAN+SOC single point with density of states (4 atoms, 2,048 k-points): 12 s on 16 vCPUs (AMD EPYC).", "Together these used 9.9 vCPU-minutes."]}}